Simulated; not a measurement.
{"property": "capture of carriers at a defect's level", "host": "In₀.₅Ga₀.₅As, with In and Ga in alternate (001) planes (the real alloy is mostly random)", "formula": "InGaAs2", "space_group": "P-4m2", "defect": "Ir on a site of Ga", "symbol": "Ir_Ga", "level": "(+1/0)", "series": ["Capture at the levels of Ir_Ga in In₀.₅Ga₀.₅As, with In and Ga in alternate (001) planes (the real alloy is mostly random)", "Capture at the (+1/0) level of Ir_Ga in In₀.₅Ga₀.₅As, with In and Ga in alternate (001) planes (the real alloy is mostly random), alone and with a neighbouring defect", "Capture at the (+1/0) level of defects on a site of Ga in In₀.₅Ga₀.₅As, with In and Ga in alternate (001) planes (the real alloy is mostly random)", "Capture at the (+1/0) level of Ir on a cation's site, in several hosts"], "method": "Every value is calculated by DFT, and not measured, in our plane-wave PAW DFT code. Each is under its method's name: the screened hybrid HSE06; DD-r²SCAN, which is r²SCAN with a share of 1/ε∞ = 0.086 of unscreened exact exchange; the middle-range hybrid HISS; or plain r²SCAN, whose gap is too narrow. The cell has 216 sites, on r²SCAN's lattice, with one mean-value k-point and smooth cutoffs centred on 330 eV (HSE06 and HISS) and 570 eV (DD-r²SCAN and r²SCAN). The defect's runs and the band edges take large frozen cores for As. Each charge's start came from a search of many sites, shapes and spins in r²SCAN and HSE06. HSE06 relaxed those starts. To find two states that a downhill path joins, one charge's structure is then given the other charge and relaxed. Each method relaxed both states at those spins, and followed each along the line through the minima, with closed shells kept unpolarised. Lower electronic states were searched for at both minima's structures, and not at the other points. The points take a looser SCF tolerance than the default, which moved a test's energy by under 0.2 meV. Where the carrier leaves its orbital on the defect, the difference of the two curves is extended as a straight line. Levels have Kumagai and Oba's correction (Phys. Rev. B 89, 195205), and count from that method's own band edges. The ions beyond the cell are added, as a second vibration that a point charge displaces, to the relaxation energies, Huang–Rhys factors, light, barriers and cross-sections. Cross-sections follow Alkauskas, Yan and Van de Walle (Phys. Rev. B 90, 075202), on each method's anharmonic curves. All take HSE06's electron–phonon coupling with the bands within 26 meV of the edge, uncorrected for the cell's charge, and a point charge's Sommerfeld factor at HSE06's harmonic mean mass. That analysis is by our own code. There is no spin–orbit coupling, dispersion term, vibrational entropy or narrowing of the gap by vibrations.", "lab_check": {"result": "This kind missed most of the marks that were set before it was compared with measurements. Only its levels passed. The figures are HSE06's, mostly for Si, Ge and GaN, and no gate oxide or silicon nitride was checked.", "levels": "Passed in HSE06 and DD-r²SCAN, and missed in the other two. 55 of 57 were found, and missed by 0.13 eV on average (10% of the gap), and by up to 0.67. DD-r²SCAN's missed by 0.13, HISS's by 0.18 and r²SCAN's by 0.28. Differences within a host missed by 0.14 eV, which is 90% of their mean size, though those over 0.2 eV had the right sign in 93% of pairs. The only three in oxides (Ga₂O₃ and ZnO) were all about 0.4 eV too shallow (34 to 71% of their depth). HSE06's gaps of GaN and AlN are 8% too narrow, and the other hybrids' 5 to 16% too wide. Oxides' gaps may be further off.", "relaxation_energies": "Missed. 20 were too large by 0.17 eV on average (53% of the measured mean), as an offset and not a factor, and the other hybrids' were larger still. In GaN about 0.07 eV of that comes from how the measured ones are defined. Changes within a host were good to 28%, and those over 0.1 eV had the right sign in 96% of pairs. Ten phonon energies were 37% too low, largely as they leave out the ions beyond the cell.", "light": "Missed. All 16 energies were too low, by 0.45 eV on average (17%; DD-r²SCAN's missed by 12% and HISS's by 11%) and by up to 1.3 in ZnO, though changes over 0.2 eV within a host all had the right sign. Ten widths in GaN were within 11% on average, but their order was unreliable.", "cross_sections": "Missed badly. 30 of 44 got a value. The 16 that release under three times their relaxation energy were off by a median factor of 10, and by up to 10⁵. The other 14 were off by a median factor of about 6,000, and by up to 10¹⁰ or more, nearly all too low, as were all 7 at attractive centres.", "barriers": "Missed. The cross-sections' own had a value for only 11, which missed by 0.02 eV on average, or as much as their size. Of the 16 classical barriers on the curves, 8 were under 0.1 eV, and the rest were 0.12 to 2.3 eV. So a high barrier or a small cross-section here doesn't show that the real capture is slow."}, "known_error": "A random sample, of 69 levels of 25 defects, was repeated in HSE06 in a cell about twice as large, at one k-point. In gaps over 2 eV the levels moved by 0.3% of the gap on average, the relaxation energies by 1.5% of their mean and the barriers by 5% of theirs. In narrower gaps those were 1.3%, 7% and 27%, the last mostly in a few cases. Cross-sections typically moved under twofold, but at worst by over 10⁵ (in Ge). By the later, fuller set of those repeats, about one in nine distances between the minima, and one in seven Huang–Rhys factors, moved by 10% or more. Searching 26 crossings in all coordinates changed their barriers by about 20% of their mean, and lowered 5 by over 0.1 eV. In a small cell, VASP's HSE06 repeated 172 sums of the two relaxation energies to 0.3% of their mean in the wider gaps, and to 0.5% in the narrower. In one more it ended in another electronic state, and was 55% higher. A barrier that rests on an extended curve is rough. Searching 47 defects again, with three times the random moves, found a state that was over 0.1 eV lower at 5 of their 154 stable charges (3%), all in oxides.", "definitions": "Q is the mass-weighted distance along the straight line from the higher charge's minimum (x = 0) to the lower's (x = 1). A charge's relaxation energy is its energy at the other's structure above its own minimum. Its phonon energy is from the cell's curvature along Q about that minimum, and its Huang–Rhys factor counts the phonons in its relaxation. A barrier on the curves is the least classical energy at which the two states meet, with the carrier at its band's edge. Tunnelling or a crossing off the line can make a real activation energy far lower, and a repulsive centre's field adds to it. Marcus's is (released − λ)²/4λ, for the mean relaxation energy λ, where the two are within twofold. A capture is inverted if it releases more than the final charge's relaxation energy. Light's energies are vertical ones, between the level and that band's edge. They're given where they lie in the gap and both charges keep the carrier on the defect, and don't show that it glows. A width is at half height, for a Gaussian. It takes one vibration along the line for all those in the cell, and so is narrower than they would give wherever soft and stiff ones both take part. A cross-section is for direct capture by many phonons alone, into one final structure, and is the coefficient over √(3kT/m), with the density-of-states mass. It leaves out capture through excited or hydrogen-like states, other vibrations, Auger capture and light, so a real one can be far larger. The carrier is taken to be in its band, though many oxides trap holes by themselves. A host's atom between the sites, with an empty site beside it, has sometimes just swung aside by about 1 Å, with its bonds whole. A small v is a vacancy.", "notes_with_values_in_HSE06_unless_they_name_another_method": ["Some of these results are doubtful; see the notes after them."], "band_gap_eV": {"HSE06": 0.63, "DD-r²SCAN": 0.65, "HISS": 0.95, "r²SCAN": 0.3}, "level_above_valence_band_eV": {"HSE06": 0.39, "DD-r²SCAN": 0.42, "HISS": 0.39, "r²SCAN": 0.32}, "distance_between_the_minima_u½Å": {"HSE06": 2.93, "DD-r²SCAN": 2.72, "HISS": 2.9, "r²SCAN": 2.6}, "longest_move_of_an_atom_Å": {"HSE06": 0.11, "DD-r²SCAN": 0.11, "HISS": 0.12, "r²SCAN": 0.1}, "part_of_each_relaxation_energy_from_ions_beyond_the_cell_eV": 0.02, "states": [{"charge": 1, "net_spin_μB": 1, "structure_in_HSE06": "One Ir lies on a 4-fold site of Ga, with 4 As at 2.39 Å.", "relaxation_energy_eV": {"HSE06": 0.15, "DD-r²SCAN": 0.13, "HISS": 0.18, "r²SCAN": 0.11}, "phonon_energy_meV": {"HSE06": 11, "DD-r²SCAN": 12, "HISS": 13, "r²SCAN": 11}, "Huang_Rhys_factor": {"HSE06": 12.0, "DD-r²SCAN": 11.0, "HISS": 13.0, "r²SCAN": 9.2}}, {"charge": 0, "net_spin_μB": 2, "structure_in_HSE06": "One Ir lies on a 4-fold site of Ga, with 4 As at 2.40 to 2.42 Å.", "relaxation_energy_eV": {"HSE06": 0.15, "DD-r²SCAN": 0.14, "HISS": 0.18, "r²SCAN": 0.12}, "phonon_energy_meV": {"HSE06": 12, "DD-r²SCAN": 12, "HISS": 13, "r²SCAN": 11}, "Huang_Rhys_factor": {"HSE06": 12.0, "DD-r²SCAN": 11.0, "HISS": 13.0, "r²SCAN": 9.5}}], "electron_capture": {"reaction": "Ir_Ga(+1) + e⁻ → Ir_Ga(0)", "centre": "attractive", "energy_released_eV": {"HSE06": 0.23, "DD-r²SCAN": 0.23, "HISS": 0.56, "r²SCAN": -0.02}, "barrier_rests_on_an_extended_curve_in": "HISS", "barrier_on_the_curves_eV": {"HSE06": 0.01, "DD-r²SCAN": 0.01, "HISS": 0.19, "r²SCAN": 0.04}, "Marcus's_barrier_eV": {"HSE06": 0.01, "DD-r²SCAN": 0.01, "HISS": 0.19, "r²SCAN": 0.04}, "emitted_light_eV": {"HSE06": 0.08, "DD-r²SCAN": 0.08, "HISS": 0.37}, "its_width_at_0_K_eV": {"HISS": 0.12}, "absorbed_light_that_frees_the_carrier_eV": {"HSE06": 0.38, "DD-r²SCAN": 0.36, "HISS": 0.73, "r²SCAN": 0.1}, "doubts_on_the_cross_section": "The coupling along the line is very weak, as it is where symmetry forbids it, so other vibrations, or a band just past the edge, may carry the capture. An attractive centre often captures much faster through its hydrogen-like states.", "direct_multiphonon_cross_section_at_300_K_cm²": {"HSE06": 2.7e-21, "DD-r²SCAN": 2.3e-21, "HISS": 1.1e-23, "r²SCAN": 9.9e-23}, "its_range_among_the_hybrids_in_decades": 2.4, "in_HSE06": {"coupling_eV_per_u½Å": 0.0, "coupling_taken_at": "Ir_Ga(0)", "Sommerfeld_factor_at_300_K": 2.6, "coefficient_at_300_K_cm³_per_s": 1.6e-13, "cross_section_cm²": {"150 K": 4.5e-21, "450 K": 1.8e-21}, "its_activation_energy_near_300_K_eV": -0.02}}, "hole_capture": {"reaction": "Ir_Ga(0) + h⁺ → Ir_Ga(+1)", "centre": "neutral", "energy_released_eV": {"HSE06": 0.39, "DD-r²SCAN": 0.42, "HISS": 0.39, "r²SCAN": 0.32}, "barrier_rests_on_an_extended_curve_in": "HSE06, DD-r²SCAN, HISS and r²SCAN", "barrier_on_the_curves_eV": {"HSE06": 0.11, "DD-r²SCAN": 0.18, "HISS": 0.07, "r²SCAN": 0.1}, "Marcus's_barrier_eV": {"HSE06": 0.1, "DD-r²SCAN": 0.15, "HISS": 0.06, "r²SCAN": 0.08}, "emitted_light_eV": {"HSE06": 0.25, "DD-r²SCAN": 0.29, "HISS": 0.21, "r²SCAN": 0.2}, "its_width_at_0_K_eV": {"HSE06": 0.1, "DD-r²SCAN": 0.1, "HISS": 0.12, "r²SCAN": 0.09}, "absorbed_light_that_frees_the_carrier_eV": {"HSE06": 0.55, "DD-r²SCAN": 0.57, "HISS": 0.57}, "direct_multiphonon_cross_section_at_300_K_cm²": {"HSE06": 1.7e-15, "DD-r²SCAN": 2.6e-16, "HISS": 5.3e-15, "r²SCAN": 2.6e-15}, "its_range_among_the_hybrids_in_decades": 1.3, "in_HSE06": {"coupling_eV_per_u½Å": 0.016, "coupling_taken_at": "Ir_Ga(+1)", "Sommerfeld_factor_at_300_K": 1.0, "coefficient_at_300_K_cm³_per_s": 3e-08, "cross_section_cm²": {"150 K": 2.3e-16, "450 K": 4e-15}, "its_activation_energy_near_300_K_eV": 0.06}}, "agreement_between_methods": {"the_level_lies": {"in the gap's upper half": "HSE06 and DD-r²SCAN", "in the gap's lower half": "HISS", "outside the gap": "r²SCAN"}, "the_lower_barrier_on_the_curves_is": {"the electron's": "HSE06, DD-r²SCAN and r²SCAN", "the hole's": "HISS"}, "the_electron's_capture_is": {"inverted": "HSE06, DD-r²SCAN and HISS", "not inverted": "r²SCAN"}, "the_hole's_capture_is": {"inverted": "HSE06, DD-r²SCAN, HISS and r²SCAN"}, "range_of_λ_among_the_hybrids_as_percent_of_its_mean": 27}, "atoms_in_HSE06": {"orbital_that_takes_the_carrier": "By Löwdin's projections at x = 0.5 and one k-point, which can make like atoms differ, it has 27% on Ir1 (mostly d), 13% on As3 (mostly p) and 13% on As2 (mostly p), and 9% on the half of the atoms that is furthest from the defect.", "bonds_and_near_distances_that_change_most_Å_from_+1_to_0": ["As2–Ga2 2.547 → 2.482", "Ga1–As3 2.547 → 2.481", "As4–In3 2.670 → 2.641", "In4–As4 2.670 → 2.641", "As1–In2 2.676 → 2.649", "As1–In1 2.676 → 2.649"], "columns": "atom | place at x = 0, in Å from the defect's middle | move to x = 1, in Å | moments at x = 0 and 1, in μB | Bader charges likewise", "nearest_atoms": ["Ir1 | 0.00 0.00 0.00 | 0.00 0.00 -0.09 | 0.40 0.90 | -0.28 -0.24", "As1 | 0.00 -2.08 1.16 | 0.00 0.03 -0.01 | 0.07 0.09 | -0.51 -0.52", "As2 | -1.96 0.00 -1.36 | -0.11 0.00 0.04 | 0.03 0.11 | -0.45 -0.54", "As3 | 1.96 0.00 -1.36 | 0.11 0.00 0.04 | 0.03 0.11 | -0.45 -0.54", "As4 | 0.00 2.08 1.18 | 0.00 -0.03 -0.01 | 0.10 0.12 | -0.55 -0.56", "In1 | 2.07 -2.06 2.86 | -0.01 0.01 -0.04 | 0.00 0.02 | 0.82 0.82", "In2 | -2.07 -2.06 2.86 | 0.01 0.01 -0.04 | 0.00 0.02 | 0.82 0.82", "In3 | -2.07 2.08 2.87 | 0.01 0.00 -0.04 | 0.00 0.02 | 0.82 0.82", "In4 | 2.07 2.08 2.87 | -0.01 0.00 -0.04 | 0.00 0.02 | 0.82 0.82", "Ga1 | 4.14 0.00 -0.04 | 0.07 0.00 -0.03 | 0.00 0.03 | 0.80 0.80", "Ga2 | -4.14 0.00 -0.04 | -0.07 0.00 -0.03 | 0.00 0.03 | 0.80 0.80"]}, "curves_in_HSE06": {"columns": "x | Q in u½Å | the cell's energy in eV above its own minimum, of Ir_Ga(+1) | of Ir_Ga(0). Brackets mark a point that the curve leaves out, as one charge's electrons are changing their state there or before it, and a dash one that wasn't obtained.", "points": ["-4.49 | -13.14 | 2.575 | –", "-3.26 | -9.54 | 1.391 | –", "-2.12 | -6.22 | 0.598 | (1.048)", "-1.03 | -3.02 | 0.141 | 0.540", "0.00 | 0.00 | 0.000 | 0.136", "0.25 | 0.73 | 0.008 | 0.077", "0.50 | 1.46 | 0.033 | 0.035", "0.75 | 2.20 | 0.074 | 0.009", "1.00 | 2.93 | 0.131 | 0.000", "2.00 | 5.87 | (0.408) | 0.147", "3.01 | 8.82 | – | 0.611", "4.01 | 11.76 | – | 1.400", "5.10 | 14.93 | – | 2.545"]}, "host_crystal": {"primitive_cell_Å": ["4.1530 0.0000 0.0000", "0.0000 4.1530 0.0000", "0.0000 0.0000 5.9224"], "supercell_matrix": [[3, -3, 0], [3, 3, 0], [0, 0, 3]], "nearest_image_Å": 17.6, "means_over_directions_in_HSE06": {"optical_permittivity": 11.64, "static_permittivity": 14.2, "mean_longitudinal_optical_phonon_meV": 32}, "masses_of_one_band_and_valley_in_HSE06": {"electron": {"density_of_states": 0.037, "harmonic_mean": 0.037}, "hole": {"density_of_states": 0.45, "harmonic_mean": 0.088}}}, "notes_on_the_results": {"notes_with_values_in_HSE06_unless_they_name_another_method": ["In the search for starts Ir_Ga(0) had another spin within 0.1 eV, so its spin is undecided.", "In r²SCAN the level lies outside the gap, so one of the two charges would give up its carrier to a band.", "In this host bonds that should be equal can come out slightly unequal. "]}, "run_times": ["HSE06 relaxation and search for lower electronic states in our DFT code, 3 runs (216 atoms): 42 to 67 s each on one H100.", "HSE06 in our DFT code: both charges' relaxations, the points of both curves, and the searches for lower electronic states (216 atoms): 581 s on one H100.", "HSE06 relaxation of the perfect supercell, and band edges in the primitive cell, in our DFT code (216 atoms): 15 s on one H200.", "HSE06 electron–phonon couplings with the band edges in our DFT code (216 atoms): 326 s on one H100.", "DD-r²SCAN in our DFT code: both charges' relaxations, the points of both curves, and the searches for lower electronic states (216 atoms): 991 s on one H100.", "DD-r²SCAN relaxation of the perfect supercell, and band edges in the primitive cell, in our DFT code (216 atoms): 26 s on one H200.", "HISS in our DFT code: both charges' relaxations, the points of both curves, and the searches for lower electronic states (216 atoms): 576 s on one H100.", "HISS relaxation of the perfect supercell, and band edges in the primitive cell, in our DFT code (216 atoms): 28 s on one H200.", "r²SCAN in our DFT code: both charges' relaxations, the points of both curves, and the searches for lower electronic states (216 atoms): 3,426 s on 32 vCPUs (AMD EPYC).", "r²SCAN relaxation of the perfect supercell, and band edges in the primitive cell, in our DFT code (216 atoms): 72 s on 32 vCPUs (AMD EPYC)."]}